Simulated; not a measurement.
{"formula": "HgTiO3", "space_group": "R-3c", "property": "dielectric response", "method": {"name": "r²SCAN perturbation theory, at 0 K", "program": "dft", "known_error": "In our tests against measurements, in r²SCAN, electronic permittivities over 5, in transition metals' compounds, were typically 16% too high (12 crystals)."}, "notes": ["The indices and the reflectance, at normal incidence, hold well below the gap and above the vibrations, and the polarisability is by Clausius and Mossotti's relation. A single permittivity is a mean over directions, and the single index and the reflectance follow from the mean electronic permittivity. The principal indices are listed lowest first, and the birefringence is their spread.", "Tensors have x along a and y in the plane of a and b, and a Born tensor is that of the atom at its site's listed position, with a row for each direction of the field.", "The listed frequencies are harmonic, at Γ and transverse, with each degenerate set given once, and a negative one is imaginary. Stability away from Γ wasn't calculated.", "The values leave out spin–orbit coupling.", "The remaining notes are on the crystal's structure and ground state.", "The measured crystal that matches it was made under high pressure, and may be only metastable at normal pressure.", "A real form can lie above another if it is made at high pressure or temperature. DFT can also misrank two forms, as r²SCAN puts rutile above anatase, and hcp Co above bcc.", "The gap in r²SCAN is typically 20 to 30% too narrow, by our tests."], "structure": {"cell": {"a": 5.385, "c": 13.64}, "sites": [["Hg", "6a", 0, 0, 0.25], ["Ti", "6b", 0, 0, 0], ["O", "18e", 0.4166, 0, 0.25]], "relaxed_in": "r²SCAN", "starting_structure": "a measured one from the Crystallography Open Database"}, "values": {"static_permittivity": null, "electronic_permittivity": 7.6, "ionic_permittivity": null, "refractive_index": 2.76, "principal_refractive_indices": [2.672, 2.799, 2.799], "birefringence": 0.127, "reflectance_below_the_gap": 0.219, "electronic_polarisability_Å3_per_formula_unit": 9.37, "static_permittivity_tensor": null, "electronic_permittivity_tensor": [[7.83, 0, 0], [0, 7.83, 0], [0, 0, 7.14]], "born_charges_e": [{"site": "Hg", "mean": 2.87, "tensor": [[3.06, 0, 0], [0, 3.06, 0], [0, 0, 2.48]]}, {"site": "Ti", "mean": 7.3, "tensor": [[7.3, 0.11, 0], [-0.11, 7.3, 0], [0, 0, 7.3]]}, {"site": "O", "mean": -3.39, "tensor": [[-2.55, 0, 0], [0, -4.36, -1.8], [0, -1.83, -3.26]]}], "infrared_active_frequencies_cm-1": [-161, -96, 94, 141, 242, 352, 428, 487], "permittivity_that_each_adds": null, "other_optical_frequencies_cm-1": [67, 95, 126, 364, 375, 383, 403, 435, 460, 759], "highest_polar_longitudinal_frequency_cm-1": 678}, "ground_state": {"method": "r²SCAN", "program": "dft", "energy_above_hull_meV_per_atom": 73, "magnetic_order": "none"}, "notes_on_the_results": {"notes": ["The static permittivity is too unsure to count as a result. A vibration at Γ is imaginary, at 161i cm⁻¹, so in r²SCAN the crystal would distort, unless zero-point motion or heat holds it. The ions' response holds only at a minimum. Moving the atoms along the vibration at 161i cm⁻¹ would lower the space group to R3c. From the electrons and the real vibrations alone, the static permittivity would be 21.4 in the plane of a and b and 10.9 along c, with a mean of 17.9. That leaves out a polar vibration that came out imaginary or at zero, so a real crystal's value may be far higher for a field along that vibration's dipole.", "The lowest optical vibration's kinetic energy is 57% O and 43% Ti, and the highest one's 100% O.", "The structure's symmetry forbids piezoelectricity.", "The remaining notes are on the crystal's structure and ground state.", "Another structure of this formula, one built by analogy with a form of CdTiO₃, in space group R-3, lies 19 meV per atom below the crystal."]}, "run_times": {"this_property": ["r²SCAN DFPT Γ-point phonons, permittivity and Born charges with their ground state (10 atoms, 5×5×5 k-mesh, further k-points of its own for the field's response): 25 s on 16 vCPUs (AMD EPYC)."]}}